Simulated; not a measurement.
{"formula": "Ti2.5Sc2.5Ge4", "space_group": "Pnma", "property": "random alloy", "of": {"alloy": "(Ti1-xScx)5Ge4", "x": 0.5}, "method": {"name": "r²SCAN on a special quasirandom cell of 36 atoms, at 0 K and without the entropy of mixing", "program": "The DFT code, and icet 4.0 for the arrangement", "known_error": "We have no test on such alloys, and in our tests on eight alloys of two metals, the mixing energy missed the measured or fitted one by 17 meV per atom on average, and by 48 in Cu–Au."}, "notes": ["In our tests on metals, r²SCAN made strong magnets' moments 14% too large on average, and gave moments to many that have no magnetic order, which can also shift a mixing energy.", "Ti is spread evenly over 3 kinds of site, though real atoms may prefer one."], "caution": "Some of these results are doubtful; see the notes after them.", "values": {"mixing_energy_meV_per_atom": 51.9, "interaction_parameter_eV_per_shared_site": 0.374, "formation_energy_eV_per_atom": -0.78, "net_spin_moment_μB_per_atom": 0.12, "mean_sizes_of_spin_moments_in_atomic_spheres_μB": {"Ti": 0.27, "Sc": 0.06}, "density_g_per_cm3": 5.41, "volume_Å3_per_atom": 17.81, "volume_above_vegards_law_percent": 0.0}, "structure": {"cell": {"a": 6.889, "b": 13.247, "c": 7.027}, "sites": [[{"Ti": 0.5, "Sc": 0.5}, "4c", 0.1892, 0.25, -0.0007], [{"Ti": 0.5, "Sc": 0.5}, "8d", 0.0187, 0.0973, 0.6785], [{"Ti": 0.5, "Sc": 0.5}, "8d", 0.1376, 0.6234, 0.8352], ["Ge", "4c", 0.0602, 0.25, 0.3829], ["Ge", "4c", 0.3259, 0.25, 0.6454], ["Ge", "8d", 0.2044, 0.0407, 0.0367]], "relaxed_in": "r²SCAN", "starting_structure": "one between the relaxed Ti5Ge4 and Sc5Ge4, both begun in the structure of Ti5Ge4, which is a calculated one from the Materials Project"}, "ground_state": {"method": "r²SCAN", "program": "dft", "energy_above_hull_meV_per_atom": 91}, "notes_on_the_results": {"notes": ["Among measured and predicted phases the hull is of Sc2Ti3Ge4 (P2_1/c) and Sc5Ge4 (Pnma), and lies 39 meV per atom below the end members in this structure, from which the mixing energy is taken.", "The mixing energy takes the end members on the cell's own k-points, and would be 51.9 meV per atom with them on their usual meshes. In our tests on small cells of metals, the k-points left errors of up to 4 meV per atom in the mixing energy.", "Neither end member was found to have moments, and the cell was started with parallel spins on Ti. Another cell, which was started without spin, gave a mixing energy of 53.9 meV per atom, at x = 0.5. No other start was tried, so a lower state may exist.", "The structure is the supercell's average, in Ti5Ge4's symmetry, and the atoms lie up to 0.14 Å from its sites. A learned potential took the relaxation's first steps, and DFT finished it.", "The formation energy is relative to ω-Ti (lower in r²SCAN than its usual form), hcp Sc (ferromagnetic in r²SCAN, unlike the real metal; the moments lower that metal by about 40 meV per Sc atom) and diamond Ge."]}, "run_times": {"this_property": ["The learned potential PET-MAD, first guess at the structure, which DFT may not use, 2 runs (36 atoms): 10 to 25 s each on 4 vCPUs.", "r²SCAN single point, 11 runs (36 atoms): from 41 s (64 k-points, light settings) to 5.2 min (64 k-points, spin-polarised, light settings) on 4 vCPUs, summing to 29 min.", "r²SCAN single point, 3 runs: from 23 s (36 atoms, 180 k-points) to 3.1 min (72 atoms, 32 k-points, spin-polarised, light settings) on 16 vCPUs, summing to 4.1 min.", "r²SCAN relaxation (36 atoms, 64 k-points, 5 steps): 45 s on 16 vCPUs (AMD EPYC).", "r²SCAN single point with band energies (36 atoms, 72 k-points, bands at 107 k-points): 56 s on 16 vCPUs (Intel Xeon 6975P-C).", "r²SCAN single point, 17 runs: from 8 s (36 atoms, 48 k-points, light settings) to 9.5 min (36 atoms, 147 k-points, spin-polarised) on 16 vCPUs, summing to 27 min.", "r²SCAN relaxation, 4 runs (36 atoms, 6 steps): from 43 s (24 k-points) to 9.5 min (64 k-points, spin-polarised) on 16 vCPUs (Intel Xeon), summing to 15 min.", "r²SCAN single point with band energies (36 atoms, 64 k-points, bands at 94 k-points): 87 s on 16 vCPUs (Intel Xeon).", "The learned potential PET-OMat, relaxations of the shaken end members, with the choice of their supercell (36 atoms): 23 s on 4 vCPUs (AMD EPYC).", "icet and the learned potential PET-OMat, search for a special quasirandom structure, and its relaxation to start DFT from (36 atoms): 54 s on 4 vCPUs (AMD EPYC).", "Together these used 15 vCPU-hours.", "Its runs, timed or not, include those on its pure end members."]}}